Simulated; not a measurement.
{"formula": "Y3RuPt2In2Sn", "space_group": "Amm2", "property": "magnetic ground state among collinear orders", "method": {"name": "r²SCAN", "program": "dft", "known_error": "On metals with no moment on V to Ni or in an f shell in our tests, it told rightly whether a magnet has a net moment or is an antiferromagnet in 4 of 7, gave moments to 7 of 18 that have no magnetic order, and made weak magnets' moments several times too large. Its competing phases and elements may have used any of our builds. Put on one zero, their energies agreed within 0.13 meV per atom in nine of ten, but about one magnetic run in fifty ended in another state."}, "notes": ["The moments are spins alone, and a site's is that within a sphere whose radius is about 0.4 of its atom's shortest bond.", "The values with spin–orbit coupling rest on a further run, with no atom moved and the spins started along c. All the others leave it out.", "The magnetic orders were compared without spin–orbit coupling, which is strong on Ru, and can change which is lowest.", "r²SCAN can give a metal moments that are too large, or that the real one lacks, and can choose the wrong order."], "caution": "Some of these results are doubtful; see the notes after them.", "structure": {"cell": {"a": 3.724, "b": 13.394, "c": 7.729}, "sites": [["Y", "2a", 0, 0, 0], ["Y", "4d", 0, 0.2006, 0.3965], ["Ru", "2a", 0, 0, 0.5891], ["Pt", "4e", 0.5, 0.1666, 0.0981], ["In", "4e", 0.5, 0.1309, 0.7294], ["Sn", "2b", 0.5, 0, 0.3351]], "relaxed_in": "r²SCAN", "starting_structure": "a calculated one from the Open Quantum Materials Database"}, "values": {"magnetic_order": "antiferromagnetic", "kind_of_order_is_decided_in_this_method": false, "net_moment_μB_per_formula_unit": 0.0, "site_moments_μB": {"Ru": [0.44, -0.44]}, "with_spin_orbit": {"sizes_of_spin_moments_μB": {"Ru": 0.44}}, "without_it_on_the_same_k_points": {"sizes_of_spin_moments_μB": {"Ru": 0.45}}, "list_of_orders": [{"order": "spins opposed in none of the Ru–Ru pairs at 3.72 Å and 1/3 at 7.73 Å", "energy_meV_per_magnetic_atom": -1.3}, {"order": "the ground state's order (spins opposed in none of the Ru–Ru pairs at 3.72 Å and 2/3 at 7.73 Å)", "energy_meV_per_magnetic_atom": -0.8}, {"order": "parallel spins", "energy_meV_per_magnetic_atom": 0}, {"order": "spins opposed in half of the Ru–Ru pairs at 3.72 Å and none at 7.73 Å (0.3 μB on Ru)", "energy_meV_per_magnetic_atom": 20}]}, "ground_state": {"method": "r²SCAN", "program": "dft", "energy_above_hull_meV_per_atom": 10}, "notes_on_the_results": {"notes": ["By their coarse meshes of k-points, the list's energies can be several meV off.", "The magnetic order is undecided, since the lowest states are too close to rank with confidence. One of them has a net moment of 0.5 μB per formula unit, and the values are for another. Spins are parallel out to 7.45 Å, and opposed in 2/3 of the Ru–Ru pairs at 7.73 Å and in 2/3 at 8.58 Å. The spins form alternating (011) layers, 6.7 Å apart.", "This is the lowest state found from 12 collinear starts. The list's distances and energies, per Ru, are from rougher runs with fewer k-points, on the structure relaxed from parallel spins. With the full k-points, and relaxed only where that promised a gain, this state lies 1.2 meV per Ru below parallel spins. Relaxing this order promised next to no gain, so its structure is the one to which the parallel start relaxed. The order that is lowest in the list ends 0.1 meV per Ru above this one. The list leaves out further states, from +22 up."]}}